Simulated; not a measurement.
{"formula": "MoSe2", "space_group": "R3m", "property": "point defect", "of": {"defect": "Fe on Mo's site"}, "method": {"name": "r²SCAN+rVV10 supercell at one k-point, searched from several starting structures in PBEsol, corrected for its size, and set against HSE06's band edges", "program": "VASP 6.6.1, with our DFT code for the band edges and the permittivity, and pydefect 0.10.1 for the correction", "known_error": "Twenty-nine levels of Ti to Cu, nearly all in tetrahedral semiconductors, were 0.2 eV from measured ones on average, but both in gaps of over 3.5 eV were 0.8 too high; formation energies were 0.5 eV off for Schottky and Frenkel pairs, nearly all in halides, and a like calculation of neutral oxygen vacancies was 0.8 eV off."}, "notes": ["Charges from +2 to −4 were calculated, in a supercell of 48 atoms whose images lie 10.1 Å apart. There, at one mean-value k-point, away from Γ, VASP relaxed 31 defect structures with PBEsol, and then, with r²SCAN+rVV10, the best at each charge that the defect held. A relaxation stops, often at its first step in the second functional, once it is predicted to gain under 4 meV more in the first or 8 meV in the second, and that gain is counted. One that runs out of steps may have up to 50 meV left. The size correction (after Kumagai and Oba) uses a static permittivity of 6.9 to 16.4 by axis."], "caution": "Some of these results are doubtful; see the notes after them.", "values": {"host_band_gap_eV": 1.41, "stable_charges": [1, 0, -1, -2, -3], "transition_levels": [{"charges": "+1/0", "above_valence_band_eV": 0.33, "below_conduction_band_eV": 1.08}, {"charges": "0/-1", "above_valence_band_eV": 0.63, "below_conduction_band_eV": 0.78}, {"charges": "-1/-2", "above_valence_band_eV": 1.08, "below_conduction_band_eV": 0.33}, {"charges": "-2/-3", "above_valence_band_eV": 1.25, "below_conduction_band_eV": 0.16}], "formation_energy_with_fermi_level_at_valence_band_top_eV": {"+2": 1.44, "+1": 1.32, "0": 1.65, "-1": 2.28, "-2": 3.35, "-3": 4.6}, "formation_energy_with_fermi_level_in_mid_gap_eV": 1.57, "growth_for_these_energies": {"favours_the_defect": "most", "chemical_potentials_from_elements_at_0_K_eV": {"Fe": -0.67, "Mo": -1.91}, "in_equilibrium_with": ["solid FeSe₂ from the Materials Project"]}, "unpaired_electrons": {"+1": 1, "0": 2, "-1": 3, "-2": 4, "-3": 5}, "capture_of_a_carrier": {"charge_before": 0, "captures": "electron", "zero_phonon_line_eV": 0.78, "relaxation_energy_eV": 0.09, "mean_phonon_energy_meV": 20, "huang_rhys_factor": 4.4, "classical_barrier_to_nonradiative_capture_eV": 1.36, "emission_peak_if_radiative_eV": 0.69, "emission_width_at_300_K_eV": 0.16}}, "structure": {"cell": {"a": 3.308, "c": 19.602}, "sites": [["Mo", "3a", 0, 0, 0], ["Se", "3a", 0, 0, 0.2489], ["Se", "3a", 0, 0, 0.4178]], "relaxed_in": "r²SCAN+rVV10", "starting_structure": "a calculated one from the Open Quantum Materials Database"}, "ground_state": {"method": "r²SCAN+rVV10", "program": "our DFT code", "energy_above_hull_meV_per_atom": 0, "magnetic_order": "none"}, "notes_on_the_results": {"notes": ["Aligned by the mean electrostatic potential, HSE06's valence-band top lies 0.22 eV below r²SCAN+rVV10's, and its conduction-band bottom 0.20 eV above r²SCAN+rVV10's, whose gap is 0.99 eV with the supercell's settings. Unless it is said below, a deep level stays put while those edges move, so its depth changes by that edge's shift.", "At a charge of −2, with four unpaired electrons and 68% of the atoms' spin on one Fe, it has 6 Se at 2.39 to 2.54 Å, where Mo had 6 Se at 2.53 Å. At a charge of −3, with five unpaired electrons and 73% of the atoms' spin on one Fe, it has 6 Se at 2.53 Å, where Mo had 6 Se at 2.53 Å. At a charge of −1, with three unpaired electrons and 58% of the atoms' spin on one Fe, it has 6 Se at 2.42 Å, where Mo had 6 Se at 2.53 Å. At a charge of 0, with two unpaired electrons and 57% of the atoms' spin on one Fe, it has 6 Se at 2.41 Å, where Mo had 6 Se at 2.53 Å. At a charge of +1, with one unpaired electron and 50% of the atoms' spin on one Fe, it has 6 Se at 2.40 to 2.43 Å, where Mo had 6 Se at 2.53 Å.", "At a charge of 0 the defect can capture an electron from the conduction-band bottom, which frees 0.78 eV. The atoms then move, by 1.7 amu^½ Å in mass-weighted distance, and give 0.09 eV to phonons, so the emission peaks at 0.69 eV. By the forces that set off that motion, the phonons' mean energy is 20 meV, and so the Huang–Rhys factor is 4.4. That makes the band 0.10 eV wide at half its height in the cold, and 0.16 eV at 300 K. The two states' parabolas cross 1.4 eV up, which is the classical barrier to capture without light. Any error in HSE06's gap passes into these energies. Stiff modes rule the phonons' mean energy, so the Huang–Rhys factor is a lower bound. This isn't the light of a transition within Fe's own d or f shells, which wasn't calculated. In our tests in GaN, this method's emission peaks were 0.15 to 0.9 eV too low.", "Where Fe has a partly filled d or f shell, its levels are less sure, since r²SCAN misplaces such a shell. That near the conduction-band bottom, and at so high a charge, (−2/−3) may not lie in the gap at all, given the error of the correction for the cell's size.", "With the Fermi level at the valence-band top, the formation energy is 7.67 eV at a charge of −4. By these runs that charge is never stable, and in a larger cell the defect may not keep it.", "The size correction reaches 1.6 eV, so the energy at a charge of −3 is less sure. The level (−2/−3) lies inside r²SCAN's own conduction band, and would leave the gap if it moved with that edge to HSE06's. The charge −2 is stable by only 0.09 eV, which is within this method's error, so it may not be stable at all. Only the nearest neighbours are listed, so longer bonds may be left out.", "The remaining notes are on the crystal's structure and ground state.", "At its size, the gap in r²SCAN+rVV10 is typically 20 to 40% too narrow, by our tests, and can be under half the real one."]}, "run_times": {"this_property": ["Our DFT code, r²SCAN single point, 2 runs (3 atoms): 2 s (196 k-points) and 3 s (722 k-points) on 4 vCPUs (AMD EPYC).", "Our DFT code, r²SCAN single point with band energies, 4 runs (3 atoms): from 3 s (196 k-points, bands at 19 k-points) to 4 s (432 k-points, bands at 4 k-points) on 4 vCPUs (AMD EPYC), summing to 14 s.", "Our DFT code, HSE06 single point with band energies (3 atoms, 256 k-points, bands at 4 k-points): 20 s on 16 vCPUs (AMD EPYC).", "Our DFT code, r²SCAN DFPT Γ-point phonons, permittivity and Born charges with their ground state (3 atoms, 256 k-points, 256-point k-mesh for the density and further k-points of its own for the field's response): 13 s on 4 vCPUs (AMD EPYC).", "pydefect, finite-size charge corrections, 35 runs: 2 to 4 s each on 4 vCPUs (AMD EPYC), summing to 94 s.", "Its runs, timed or not, include those on the perfect crystal, and any on an element, but not those behind its hull of competing phases."]}}